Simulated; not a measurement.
{"formula": "CaZnSi2O6", "space_group": "C2/c", "property": "point defect", "of": {"defect": "La on Ca's site"}, "method": {"name": "HSE06 supercell at one k-point, with the atoms held where r²SCAN left them after a search in PBEsol, and corrected for its size", "program": "VASP 6.6.1, with our DFT code for the band gap and the permittivities, and pydefect 0.10.1 for the correction", "known_error": "Twenty donors' levels were 0.13 eV from measured ones on average, but the eight deeper than 0.1 eV were 0.3 off and the worst 1.2."}, "notes": ["Charges from +1 to −1 were calculated, in a supercell of 80 atoms whose images lie 9.8 Å apart. There, at one mean-value k-point, away from Γ, VASP relaxed eleven defect structures with PBEsol, and then, with r²SCAN, the best at each charge that the defect held. A relaxation stops, often at its first step in the second functional, once it is predicted to gain under 4 meV more in the first or 8 meV in the second, and that gain is counted. One that runs out of steps may have up to 50 meV left. The size correction (after Kumagai and Oba) uses a static permittivity of 8.1 to 10.8 by axis.", "This La has its usual valence at a charge of +1, so at −1 the last electrons may be trapped on the host's atoms beside it. Only the nearest neighbours are listed, so longer bonds may be left out.", "The remaining notes are on the crystal's structure and ground state.", "The gap in r²SCAN is typically 20 to 30% too narrow, by our tests."], "caution": "Some of these results are doubtful; see the notes after them.", "structure": {"cell": {"a": 9.815, "b": 8.95, "c": 5.256, "beta": 105.93}, "sites": [["Ca", "4e", 0, 0.2009, 0.25], ["Zn", "4e", 0, 0.5943, 0.25], ["Si", "8f", 0.2136, 0.0927, 0.7699], ["O", "8f", 0.1164, 0.4111, 0.1439], ["O", "8f", 0.1396, 0.2492, 0.6775], ["O", "8f", 0.1499, 0.0186, 0.005]], "relaxed_in": "r²SCAN", "starting_structure": "a measured one from the Crystallography Open Database"}, "values": {"host_band_gap_eV": 6.17, "stable_charges": null, "transition_levels": [{"charges": "+1/-1", "above_valence_band_eV": null, "below_conduction_band_eV": null}]}, "ground_state": {"method": "r²SCAN", "program": "our DFT code", "energy_above_hull_meV_per_atom": 10, "magnetic_order": "none"}, "notes_on_the_results": {"notes": ["VASP then ran HSE06 on three of the defect's structures and on the perfect cell, with the atoms held. Those are the states that were stable in r²SCAN or might become so, with any other spin that lay lowest in PBEsol but that neither of the two could hold, and the hybrid hasn't tested any other charge. The valence-band top is the perfect cell's highest level, moved by r²SCAN's step from its k-point to the true top, and the gap of 6.2 eV is HSE06's by our DFT code.", "The study in r²SCAN has these doubts. At a charge of 0 the electron settles on La, whose empty 4f levels r²SCAN puts too low, so that charge's energy and levels aren't settled. The hybrid ran only on its structures, so a level beside a charge of 0 isn't settled here either.", "As the Fermi level rises through the gap, the defect's charge seems to go from +1 to −1. (+1/−1) isn't settled: at a charge of 0, the study in r²SCAN, with self-interaction taken out, traps its electron, and the hybrid binds it less than that study does, and by under 0.6 eV if at all, on a structure from that study. Whatever that state's energy, the charges +1 and −1 cross 5.66 eV above the valence-band top and 0.52 eV below the conduction-band bottom, so the donor level is at least that deep. The charge of −1 may not be stable at all, since the state at a charge of 0 may lie lower.", "Counting from the valence-band top, the study from r²SCAN's energies, in the same gap, has (+1/0) at 5.01 eV. That study's energy at a charge of 0 isn't plain r²SCAN's, whose self-interaction tends to spread a carrier. The trapped electron's energy is taken from its orbital, as calculated in the same structure without that carrier. Not all of that study's levels are settled.", "At a charge of +1, it has 8 O at 2.37 to 2.74 Å, where Ca had 8 O at 2.33 to 2.74 Å. At a charge of −1, it has 8 O at 2.36 to 2.76 Å, where Ca had 8 O at 2.33 to 2.74 Å, and 2 Si atoms have moved 0.7 Å off their sites.", "With self-interaction taken out, the study in r²SCAN traps an electron 1.16 eV from the conduction-band bottom, at a charge of 0. Methods can differ by half an eV or more on such a carrier, even on one structure.", "Where La has a partly filled d or f shell, its levels are less sure, since its structures and spins come from semilocal functionals, and a hybrid too can misplace such a shell. At a charge of −1 the extra electrons spread widely from each of the search's usual starting structures that settled in PBEsol, whose conduction band lies too low. So four distorted starting structures were relaxed again at a k-point where that band lies 0.89 eV higher. The lowest structure that kept those electrons localised was relaxed in r²SCAN at the usual k-point, and kept them there too.", "These further numbers aren't settled. A state at a charge of 0 isn't counted, since a carrier is bound less than in r²SCAN with its self-interaction taken out. If it is counted, then by HSE06's own states, at +1, 0 and −1, (+1/0) lies 0.56 eV inside the conduction band.", "No starting structure put a second electron into the first one's distortion, so a state with two may lie lower than any here, which would deepen its level or add one.", "HSE06 often makes so wide a gap too narrow, by a few tenths of an eV or, in the widest, by over 2 eV, so levels may lie further from one edge or both than is given, and one just inside the true gap may be missed."]}, "run_times": {"this_property": ["Our DFT code, r²SCAN single point (20 atoms, 45 k-points): 12 s on 4 vCPUs (AMD EPYC).", "Our DFT code, HSE06 single point with band energies (20 atoms, 30 k-points, bands at 2 k-points): 49 s on 16 vCPUs (AMD EPYC).", "Our DFT code, r²SCAN single point with band energies (20 atoms, 90 k-points, bands at 4 k-points): 29 s on 4 vCPUs (AMD EPYC).", "Our DFT code, r²SCAN DFPT Γ-point phonons, permittivity and Born charges with their ground state (20 atoms, 45 k-points, further k-points of its own for the field's response): 28 s on 16 vCPUs (AMD EPYC).", "pydefect, finite-size charge corrections, 18 runs: 2 to 3 s each on 4 vCPUs (AMD EPYC), summing to 50 s.", "Its runs, timed or not, include those on the perfect crystal, and the semilocal search for the defect's structures."]}}